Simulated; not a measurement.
{"material": "amorphous SiO₂/largely crystalline HfO₂ with an oxide layer of 75% Te and 25% Zr", "family": "dipole layers between amorphous silica and largely crystalline hafnia", "design": {"dopant": "Te", "codopant": "Zr", "share": 25}, "added_cations_1e14_per_cm2": {"Te": 5.44, "Zr": 1.81}, "method": "Learned potentials made this structure. NEP89 quenched the two films, and PET-MAD relaxed them, and then, with every mass set to 25 u, melted the middle of the stack at 5000 K, held it at 3200 K for 4.5 ps, cooled it to 1400 K in 9 ps and then to 100 K, and relaxed it. r²SCAN at 500 eV (PAW, Γ point, dipole correction) then relaxed it for up to 12 steps, towards 0.12 eV/Å. Atoms tagged 0 stayed where the potentials put them, and those tagged 2 moved as one body. The undoped stacks' and crystalline oxides' values were calculated beforehand in the DFT code, with the same PAW files. A threshold shift is the vacuum step of a blank, which is the same stack with a layer of HfO₂, less this stack's.", "check_against_measurements": "This method missed its check: for six elements, differences between mean shifts were 0.32 V off, where 0.25 was allowed and predicting no change gives 0.44. That supports a large change's direction, and not its size. The other quantities are unchecked. No measured shift was compared for Te. No measured shift was compared for Zr.", "limits": "There is no silicon channel, gate metal or fixed charge, and the layer was put at the interface by hand. The potentials have no explicit long-range electrostatics. PET-MAD's energies favour large dipoles more than r²SCAN's do, so it probably exaggerates differences between layers. The slab's free faces can set its gap. The melt's height is fixed by an assumed volume for each oxide, which the added thickness mostly repeats.", "note": "This is one small glass. Its step scatters from glass to glass by 0.6 to 1.2 V, depending on the layer, so only the mean of many is a prediction. A state's shares are as the DFT code divides it among the atoms, and another division would give other shares.", "zero_of_the_shifts": "The blank only adds HfO₂ to HfO₂, which should shift nothing, yet its vacuum step lies 0.26 ± 0.05 V from that of the stack with no layer, for an unknown cause. So the zero of these shifts is unsure by about that much, and those from the blank were mostly more negative than the measured ones.", "threshold_shift_of_all_cells_V": {"mean": -0.697, "standard_error": 0.067, "cells": 126, "mean_from_the_stack_with_no_layer": -0.439}, "r2SCAN": {"vacuum_step_hafnia_less_silica_eV": -0.767, "slab_gap_eV": 3.57, "highest_filled_state_shares": {"O": 0.74, "Si": 0.01, "Hf": 0.01, "Zr": 0.0, "Te": 0.24}, "lowest_empty_state_shares": {"O": 0.45, "Si": 0.02, "Hf": 0.02, "Zr": 0.06, "Te": 0.46}, "threshold_shift_V": -0.603, "largest_force_left_eV_per_angstrom": 0.105, "dopants": {"Te": {"effective_coordination_number": 3.31, "oxygen_bond_angstrom": 1.918, "share_of_its_oxygens_on_Si": 0.42, "share_of_its_oxygens_on_Hf": 0.26}, "Zr": {"effective_coordination_number": 5.78, "oxygen_bond_angstrom": 2.097, "share_of_its_oxygens_on_Si": 0.45, "share_of_its_oxygens_on_Hf": 0.27}}, "Si_O_Si_bridges": 42, "oxygens_on_one_Si": 12, "O_O_bonds": 0}, "structure_from_the_learned_potentials": {"cell_angstrom": [10.5, 10.5, 30.0], "elements": "O O Si O O O O Si Si O O Si O O O Si O O Si Si Si O O Si O O O Si O O Si Si O O O O O Si Si O O O Si Si O O Si O O Si O O O O O O O O O Si O Si Si O O O O Si Si O O Si Hf O O O Hf Hf O O O Hf O Hf O Hf Hf O O Hf Hf O O O O Hf O O O O Hf Hf O Hf Hf O O O O O O O O O Hf Hf Hf Hf O O O O O Hf O O Hf O O O O Hf O O O Hf Hf O O O Hf O O O Zr O O O Te O O Zr Te O O O O O Te O O O Te Te O O Te O", "tags": "100010111010110001101101111100110011101101010001000101011110010100001000112212121111212222222122211212122112112211121222122111111112122211221221111111111111111111111111", "positions_angstrom": [[8.221, 2.585, 10.265], [0.514, 7.755, 8.141], [7.578, 5.099, 6.179], [5.448, 2.96, 7.534], [9.446, 0.537, 11.393], [6.96, 9.418, 5.962], [10.156, 6.122, 10.187], [6.916, 2.486, 11.226], [3.392, 0.099, 9.567], [1.35, 4.02, 5.595], [10.187, 8.073, 14.009], [0.034, 3.964, 6.579], [0.293, 2.566, 10.602], [2.261, 8.222, 14.348], [3.249, 5.728, 5.825], [6.077, 6.374, 8.433], [7.47, 6.648, 5.606], [1.248, 4.635, 11.991], [9.545, 1.627, 10.173], [3.808, 7.034, 6.589], [5.226, 4.864, 10.857], [6.373, 3.943, 11.592], [5.039, 7.69, 5.761], [8.049, 0.149, 12.117], [6.953, 9.042, 17.289], [7.159, 9.94, 10.932], [4.77, 9.763, 9.785], [4.126, 4.837, 13.643], [6.71, 7.757, 7.866], [0.316, 5.029, 7.771], [6.14, 0.111, 9.835], [1.079, 8.272, 13.249], [4.504, 6.445, 7.963], [2.979, 3.756, 7.666], [5.821, 1.589, 10.456], [1.084, 9.702, 12.52], [9.194, 4.745, 16.202], [4.164, 3.02, 8.49], [10.481, 0.416, 16.628], [8.322, 9.851, 13.465], [4.05, 3.232, 5.343], [1.954, 6.062, 9.698], [5.555, 2.891, 5.927], [9.007, 8.96, 14.647], [9.461, 0.794, 8.773], [3.743, 1.508, 8.899], [9.966, 0.881, 7.244], [3.204, 0.354, 13.708], [0.534, 10.145, 6.931], [2.902, 4.169, 6.075], [2.411, 9.718, 8.671], [5.981, 6.056, 10.026], [6.595, 4.036, 5.415], [9.43, 9.859, 15.92], [0.008, 2.388, 6.967], [2.77, 0.413, 11.001], [1.49, 1.806, 12.856], [2.871, 5.57, 14.503], [1.314, 7.165, 12.12], [0.559, 6.25, 8.782], [9.084, 4.483, 6.014], [2.193, 0.359, 12.469], [1.488, 8.949, 7.585], [4.426, 3.927, 9.814], [8.576, 0.774, 6.434], [6.12, 1.372, 5.752], [6.996, 5.216, 7.715], [7.029, 0.372, 6.688], [1.06, 5.984, 11.077], [2.605, 8.134, 6.699], [6.599, 0.377, 8.313], [6.583, 7.89, 6.242], [1.818, 2.056, 18.981], [2.927, 8.965, 20.965], [6.495, 5.482, 24.649], [1.576, 0.234, 22.843], [4.378, 3.733, 20.52], [2.687, 8.98, 23.125], [4.392, 1.649, 15.8], [9.353, 3.732, 22.645], [5.75, 3.775, 18.994], [1.702, 5.506, 19.298], [5.462, 1.79, 20.502], [9.607, 3.699, 20.47], [4.053, 1.984, 24.614], [1.665, 8.868, 19.106], [0.101, 0.23, 24.231], [4.106, 0.234, 22.649], [9.302, 1.983, 24.605], [2.69, 1.983, 23.134], [7.937, 5.481, 23.122], [9.3, 5.486, 24.601], [6.497, 8.976, 24.65], [2.927, 1.994, 20.945], [1.244, 1.982, 24.657], [5.352, 0.228, 24.234], [4.104, 3.73, 22.65], [0.21, 9.137, 20.511], [0.925, 3.44, 14.543], [6.823, 3.729, 22.843], [4.362, 7.236, 20.506], [5.35, 7.228, 24.228], [0.503, 7.158, 19.038], [5.351, 3.73, 24.235], [7.939, 1.98, 23.127], [8.224, 5.443, 20.956], [2.976, 3.769, 19.09], [1.574, 3.732, 22.844], [8.256, 3.721, 18.988], [5.441, 9.224, 20.402], [9.351, 7.23, 22.638], [6.823, 0.23, 22.84], [3.789, 7.512, 16.365], [8.289, 7.173, 19.07], [6.982, 2.111, 19.2], [0.098, 3.731, 24.233], [7.08, 8.807, 19.268], [2.687, 5.483, 23.128], [1.243, 5.484, 24.651], [9.355, 0.235, 22.643], [2.993, 7.201, 19.047], [4.101, 7.229, 22.644], [6.496, 1.978, 24.654], [4.115, 0.239, 20.58], [8.231, 2.038, 20.993], [0.253, 1.892, 20.373], [9.507, 0.264, 20.51], [5.484, 5.481, 20.787], [0.445, 3.796, 18.712], [1.725, 5.438, 17.041], [2.877, 0.223, 18.965], [0.098, 7.231, 24.225], [8.243, 8.92, 21.019], [1.57, 7.232, 22.833], [4.053, 8.979, 24.6], [7.937, 8.98, 23.12], [6.923, 5.473, 19.242], [2.972, 5.502, 20.981], [6.821, 7.23, 22.832], [1.245, 8.978, 24.65], [9.632, 7.185, 20.535], [9.302, 8.982, 24.595], [4.052, 5.484, 24.605], [6.079, 1.089, 17.695], [0.305, 3.707, 16.555], [7.926, 7.834, 15.042], [7.347, 1.588, 12.535], [5.765, 7.186, 19.023], [0.205, 3.182, 12.603], [8.034, 0.224, 19.166], [5.33, 5.279, 14.639], [2.655, 2.05, 14.863], [7.39, 4.808, 15.523], [6.787, 5.686, 17.069], [0.26, 5.378, 20.761], [2.023, 2.474, 16.901], [9.855, 1.9, 16.502], [1.525, 8.644, 17.074], [2.765, 9.281, 15.844], [6.844, 3.112, 16.151], [5.558, 9.66, 15.159], [4.309, 5.385, 12.099], [3.509, 5.64, 16.323], [6.194, 1.196, 15.831], [0.361, 0.224, 18.232], [1.308, 0.303, 15.589], [6.201, 8.05, 15.905], [3.759, 3.28, 13.691]]}, "structure_after_r2SCAN": {"cell_angstrom": [10.5, 10.5, 30.0], "elements": "O O Si O O O O Si Si O O Si O O O Si O O Si Si Si O O Si O O O Si O O Si Si O O O O O Si Si O O O Si Si O O Si O O Si O O O O O O O O O Si O Si Si O O O O Si Si O O Si Hf O O O Hf Hf O O O Hf O Hf O Hf Hf O O Hf Hf O O O O Hf O O O O Hf Hf O Hf Hf O O O O O O O O O Hf Hf Hf Hf O O O O O Hf O O Hf O O O O Hf O O O Hf Hf O O O Hf O O O Zr O O O Te O O Zr Te O O O O O Te O O O Te Te O O Te O", "tags": "100010111010110001101101111100110011101101010001000101011110010100001000112212121111212222222122211212122112112211121222122111111112122211221221111111111111111111111111", "positions_angstrom": [[8.238, 2.599, 10.244], [0.514, 7.755, 8.141], [7.578, 5.099, 6.179], [5.448, 2.96, 7.534], [9.464, 0.546, 11.353], [6.96, 9.418, 5.962], [10.211, 6.055, 10.198], [6.939, 2.484, 11.209], [3.378, 0.11, 9.566], [1.35, 4.02, 5.595], [10.242, 7.968, 13.926], [0.034, 3.964, 6.579], [0.325, 2.556, 10.524], [2.345, 8.192, 14.205], [3.249, 5.728, 5.825], [6.077, 6.374, 8.433], [7.47, 6.648, 5.606], [1.392, 4.502, 11.85], [9.559, 1.639, 10.149], [3.808, 7.034, 6.589], [5.252, 4.861, 10.844], [6.4, 3.942, 11.575], [5.039, 7.69, 5.761], [8.078, 0.131, 12.069], [6.655, 8.756, 16.912], [7.173, 9.931, 10.892], [4.753, 9.781, 9.811], [4.05, 4.67, 13.534], [6.71, 7.757, 7.866], [0.316, 5.029, 7.771], [6.134, 0.115, 9.834], [1.126, 8.168, 13.156], [4.504, 6.445, 7.963], [2.979, 3.756, 7.666], [5.834, 1.598, 10.443], [1.066, 9.541, 12.327], [9.148, 4.652, 15.961], [4.164, 3.02, 8.49], [10.412, 0.293, 16.425], [8.386, 9.79, 13.37], [4.05, 3.232, 5.343], [1.996, 6.057, 9.618], [5.555, 2.891, 5.927], [9.01, 8.814, 14.518], [9.461, 0.794, 8.773], [3.743, 1.508, 8.899], [9.966, 0.881, 7.244], [3.112, 0.269, 13.585], [0.534, 10.145, 6.931], [2.902, 4.169, 6.075], [2.411, 9.718, 8.671], [6.001, 6.065, 10.023], [6.595, 4.036, 5.415], [9.361, 9.682, 15.831], [0.008, 2.388, 6.967], [2.683, 0.49, 10.937], [1.242, 1.629, 12.829], [2.905, 5.506, 14.429], [1.414, 7.011, 12.102], [0.559, 6.25, 8.782], [9.084, 4.483, 6.014], [2.076, 0.281, 12.373], [1.488, 8.949, 7.585], [4.453, 3.933, 9.794], [8.576, 0.774, 6.434], [6.12, 1.372, 5.752], [6.996, 5.216, 7.715], [7.029, 0.372, 6.688], [1.158, 5.884, 11.021], [2.605, 8.134, 6.699], [6.599, 0.377, 8.313], [6.583, 7.89, 6.242], [1.745, 1.835, 18.755], [2.873, 8.739, 20.657], [6.429, 5.258, 24.34], [1.51, 0.01, 22.534], [4.329, 3.509, 20.219], [2.621, 8.757, 22.816], [4.43, 1.689, 15.482], [9.286, 3.509, 22.335], [5.692, 3.558, 18.689], [1.632, 5.285, 19.076], [5.397, 1.568, 20.175], [9.53, 3.495, 20.187], [3.986, 1.76, 24.304], [1.627, 8.641, 18.877], [0.034, 0.007, 23.921], [4.04, 0.011, 22.34], [9.235, 1.76, 24.295], [2.624, 1.76, 22.824], [7.871, 5.258, 22.812], [9.234, 5.263, 24.291], [6.43, 8.753, 24.34], [2.861, 1.767, 20.641], [1.178, 1.758, 24.348], [5.285, 0.004, 23.925], [4.037, 3.507, 22.34], [0.137, 8.94, 20.224], [0.916, 3.435, 14.372], [6.756, 3.506, 22.533], [4.324, 7.011, 20.214], [5.284, 7.005, 23.918], [0.458, 6.952, 18.791], [5.284, 3.506, 23.926], [7.872, 1.757, 22.818], [8.152, 5.24, 20.639], [2.914, 3.562, 18.819], [1.507, 3.508, 22.534], [8.207, 3.502, 18.675], [5.383, 9.014, 20.053], [9.284, 7.007, 22.329], [6.757, 0.006, 22.53], [3.838, 7.464, 16.2], [8.237, 6.977, 18.727], [6.923, 1.903, 18.876], [0.032, 3.508, 23.923], [7.002, 8.587, 18.877], [2.621, 5.26, 22.818], [1.176, 5.26, 24.342], [9.288, 0.012, 22.333], [2.957, 6.952, 18.752], [4.035, 7.005, 22.334], [6.429, 1.754, 24.344], [4.076, 0.02, 20.273], [8.143, 1.812, 20.669], [0.177, 1.698, 20.133], [9.422, 0.054, 20.187], [5.424, 5.248, 20.489], [0.383, 3.601, 18.476], [1.684, 5.297, 16.841], [2.824, 0.01, 18.669], [0.032, 7.007, 23.915], [8.154, 8.707, 20.683], [1.503, 7.008, 22.523], [3.987, 8.756, 24.29], [7.871, 8.757, 22.81], [6.865, 5.255, 18.932], [2.92, 5.288, 20.701], [6.755, 7.007, 22.523], [1.178, 8.755, 24.34], [9.541, 6.993, 20.23], [9.236, 8.758, 24.286], [3.985, 5.26, 24.296], [5.99, 0.882, 17.384], [0.218, 3.594, 16.36], [7.899, 7.687, 14.771], [7.376, 1.568, 12.502], [5.712, 6.951, 18.749], [0.205, 3.187, 12.5], [7.972, -0.0, 18.809], [5.276, 4.81, 14.576], [2.59, 1.962, 14.702], [7.339, 4.619, 15.267], [6.718, 5.491, 16.79], [0.179, 5.174, 20.506], [1.958, 2.322, 16.666], [9.8, 1.776, 16.237], [1.513, 8.494, 16.852], [2.762, 9.245, 15.712], [6.969, 2.884, 15.934], [5.455, 9.509, 14.705], [4.325, 5.381, 12.068], [3.481, 5.592, 16.258], [6.172, 1.089, 15.546], [0.291, 0.119, 18.021], [1.237, 0.15, 15.398], [6.064, 7.89, 15.388], [3.519, 3.176, 13.367]]}, "run_times": ["melt and quench of 2 cells with the learned potential PET-MAD, 64 runs (168 atoms): 2,189 to 7,628 s each on 4 vCPUs (AMD EPYC, Intel Xeon).", "r²SCAN relaxation, 128 runs (168 atoms): 124 to 956 s each on 16 vCPUs (AMD EPYC, Intel Xeon).", "HSE06 single point, 3 runs (168 atoms): 392 to 545 s each on 16 vCPUs (AMD EPYC)."]}